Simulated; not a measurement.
{"formula": "Ag2HfF7", "space_group": "C2/c", "property": "effective masses", "method": {"name": "r²SCAN without spin–orbit coupling or phonons, as the bare bands' conductivity masses, averaged over each edge's carriers at 300 K", "program": "The DFT code and BoltzTraP2 26.3.1", "known_error": "We have no test on magnets or on bands as narrow as its electrons' and holes', whose masses depend strongly on the functional, and whose real carriers often hop as small polarons."}, "notes": ["A carrier's mass is the harmonic mean over directions.", "The distance to the next band is the least at one k-point, among the states within 0.1 eV of the edge.", "A density-of-states mass is that of one band with both spins which would hold as many carriers.", "The moments are held in their order, which a real crystal may have lost at 300 K. Another order, even of nearly the same energy, can halve or double a heavy mass.", "Coordinates of k are in the reciprocal axes of the conventional cell.", "The remaining notes are on the crystal's structure and ground state.", "r²SCAN can choose the wrong magnetic order, or give one to a crystal that really has none."], "caution": "Some of these results are doubtful; see the notes after them.", "values": {"electron_mass_mₑ": 4.9, "electron_masses_by_direction_mₑ": {"at 3° from a": 2.0, "along b": 11, "at 3° from the normal to the ab plane": 34}, "electron_density_of_states_mass_mₑ": 4.1, "effective_density_of_conduction_states_at_300_K_per_cm3": 2.1e+20, "conduction_bottom_at": "Γ", "distance_to_the_next_conduction_band_of_its_spin_eV": 0.0, "distance_to_the_conduction_bottom_of_the_other_spin_eV": 3.45, "hole_mass_mₑ": 6.4, "hole_masses_by_direction_mₑ": {"along a": 3.6, "along b": 7.3, "normal to the ab plane": 20}, "hole_density_of_states_mass_mₑ": 4.0, "effective_density_of_valence_states_at_300_K_per_cm3": 2e+20, "valence_top_at": "zone-boundary point k = (1, 0, 0)", "distance_to_the_next_valence_band_of_its_spin_eV": 0.0, "distance_to_the_valence_top_of_the_other_spin_eV": 0.16}, "structure": {"cell": {"a": 11.885, "b": 6.285, "c": 7.378, "beta": 120.18}, "sites": [["Ag", "8f", 0.1643, -0.0049, 0.2274], ["Hf", "4e", 0, 0.5054, 0.25], ["F", "4e", 0, 0.884, 0.25], ["F", "8f", 0.0753, 0.3588, 0.054], ["F", "8f", 0.1214, 0.2628, 0.4203], ["F", "8f", 0.1837, 0.3696, 0.8267]], "relaxed_in": "r²SCAN", "starting_structure": "a calculated one from the Alexandria database"}, "ground_state": {"method": "r²SCAN", "program": "dft", "energy_above_hull_meV_per_atom": 18, "magnetic_order": "ferromagnetic", "kind_of_order_is_decided_in_this_method": false}, "notes_on_the_results": {"notes": ["The gap of these bands, 0.34 eV, is well under HSE06's, 0.75, so their edges may be other states than the real ones, or have other shapes.", "The remaining notes are on the crystal's structure and ground state.", "The crystal's relaxation moved far from the starting structure.", "The magnetic order is undecided, since the lowest states are too close to rank with confidence.", "The gap depends on the order: in r²SCAN and on the same k-points, another state, with opposed spins and no net moment, has a gap that is 0.12 eV wider.", "Without a U, the gap in r²SCAN of a compound with moments on an open d shell can be several times too narrow."]}, "run_times": {"this_property": ["r²SCAN single point with band energies, 5 runs (20 atoms, 180 k-points, spin-polarised): from 29 s (bands at 66 k-points) to 50 s (bands at 295 k-points) on 16 vCPUs (AMD EPYC), summing to 3.2 min.", "BoltzTraP2, band interpolation and Boltzmann transport (20 atoms, 6 bands, 393 irreducible k-points): 6 s on 4 vCPUs (Intel Xeon).", "Together these used 51 vCPU-minutes."]}}